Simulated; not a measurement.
{"formula": "CrTi2Te6", "space_group": "P-3m1", "property": "Bader charges", "method": {"name": "r²SCAN+rVV10, with Bader's analysis of the density", "program": "our DFT code", "known_error": "In our tests on over 100 crystals, our DFT code's and VASP's mean charges of an element differed by 0.01 e in the median, and by about 0.3 e at most, in perchlorates, where our DFT code's match a calculation with all the electrons."}, "notes": ["Sites are numbered by element in the order of the structure's list, and are given only where an element's atoms differ by 0.05 e or more.", "A Bader charge is not an oxidation state: in a salt it's usually smaller, and in an alloy it also counts how the atoms share the space.", "Our own script averages the atoms' charges, and gives any maximum of the density on a bond between two like atoms of a non-metal or metalloid to those atoms.", "Electrons between the atoms, as in an electride, count as an atom's unless the density has a maximum there.", "The values leave out spin–orbit coupling.", "The remaining notes are on the crystal's structure and ground state.", "r²SCAN+rVV10 can give a metal moments that are too large, or that the real one lacks, and can choose the wrong order."], "caution": "The crystal's structure or ground state is in some doubt; see the notes after the results.", "structure": {"cell": {"a": 3.804, "c": 19.255}, "sites": [["Cr", "1a", 0, 0, 0], ["Ti", "2c", 0, 0, 0.3299], ["Te", "2d", "1/3", "2/3", 0.0811], ["Te", "2d", "1/3", "2/3", 0.4172], ["Te", "2d", "1/3", "2/3", 0.7577]], "relaxed_in": "r²SCAN+rVV10", "starting_structure": "a calculated one, made by putting other elements into a structure from the Materials Project or the Crystallography Open Database and relaxing it with the learned potential PET-OMat"}, "values": {"mean_charges_e": {"Cr": 0.94, "Ti": 1.48, "Te": -0.65}, "charges_of_unlike_sites_e": {"Te1": -0.49, "Te2": -0.74, "Te3": -0.72}, "mean_basin_volumes_Å3": {"Cr": 11.8, "Ti": 11.0, "Te": 34.6}}, "ground_state": {"method": "r²SCAN+rVV10", "program": "our DFT code", "energy_above_hull_meV_per_atom": 6, "magnetic_order": "ferromagnetic", "kind_of_order_is_decided_in_this_method": false}, "notes_on_the_results": {"notes": ["The remaining notes are on the crystal's structure and ground state.", "The crystal's relaxation moved far from the starting structure.", "The crystal's relaxation began in space group P3m1 with 9 atoms in the primitive cell, and ended within 0.03 Å of the higher symmetry of space group P-3m1.", "The magnetic order is undecided, since the lowest states are too close to rank with confidence."]}, "run_times": {"this_property": ["Our DFT code, r²SCAN+rVV10 single point with Bader charges (9 atoms, 450 k-points, spin-polarised): 56 s on 16 vCPUs (AMD EPYC)."]}}